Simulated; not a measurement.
{"formula": "NaVI4", "space_group": "P-1", "property": "band gap", "method": {"name": "HSE06, without phonons or spin–orbit coupling, but for the values that name the coupling", "program": "dft", "known_error": "In our tests on 44 magnetic insulators of 3d metals, HSE06 missed the measured gap, mostly an edge of absorption, by 0.7 eV on average, and was usually too wide."}, "notes": ["The least direct gap is taken within one spin.", "HSE06's band edges were sought on its k-mesh, at points where the ground state's bands lie at or near their edges, and where its own levels pointed to a narrower gap. So a place that symmetry doesn't fix is usually taken from those bands, and is only rough.", "HSE06 can hold up moments and open a false gap in a compound that is really a metal, as many with one d electron or a mixed valence are.", "That is with the moments along c, and is only an estimate, since a magnet's band edges may be other states in the two methods.", "Coordinates of k are in the reciprocal axes of the conventional cell.", "The remaining notes are on the crystal's structure and ground state.", "r²SCAN+U+rVV10 can choose the wrong magnetic order, or give one to a crystal that really has none.", "With a U, an order of the d orbitals can distort a crystal far more than it really does."], "caution": "The crystal's structure or ground state is in some doubt; see the notes after the results.", "structure": {"cell": {"a": 4.103, "b": 6.697, "c": 7.598, "alpha": 87.46, "beta": 89.98, "gamma": 89.01}, "sites": [["Na", "1a", 0, 0, 0], ["V", "1f", 0.5, 0, 0.5], ["I", "2i", 0.0007, 0.2358, 0.6395], ["I", "2i", 0.4921, 0.2539, 0.2031]], "relaxed_in": "r²SCAN+U+rVV10 (U = 1 eV on V)", "starting_structure": "a calculated one from the Alexandria database"}, "values": {"band_gap_eV": 1.38, "gap_type": "indirect", "valence_top_at": "zone-boundary point k = (0, 0, 0.5)", "conduction_bottom_at": "near k = (0.4, 0.5, 0.4)", "least_direct_gap_eV": 1.63, "least_direct_gap_at": "zone-boundary point k = (0, 0, 0.5)", "band_gap_with_spin_orbit_eV": 1.11, "sizes_of_the_largest_moments_within_atomic_spheres_μB": {"V": 2.02}}, "ground_state": {"method": "r²SCAN+U+rVV10", "program": "dft", "energy_above_hull_meV_per_atom": 40, "band_gap_eV": 0.59, "band_gap_with_spin_orbit_eV": 0.33, "magnetic_order": "ferromagnetic", "kind_of_order_is_decided_in_this_method": false}, "notes_on_the_results": {"notes": ["Both edges belong to the majority spin.", "The gap with spin–orbit coupling is HSE06's, less the 0.27 eV that the coupling takes from the gap in r²SCAN+U+rVV10 on this structure.", "The remaining notes are on the crystal's structure and ground state.", "The crystal's relaxation began in space group P2/m with 6 atoms in the primitive cell, and didn't keep that symmetry.", "The magnetic order is undecided, since the lowest states are too close to rank with confidence."]}, "run_times": {"this_property": ["HSE06 single point with band energies (6 atoms, 40 k-points, bands at 5 k-points, spin-polarised): 42 s on 16 vCPUs (Intel Xeon)."]}}